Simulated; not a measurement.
{"formula": "LaAuBi2", "space_group": "P4/nmm", "property": "Bader charges", "method": {"name": "r²SCAN+rVV10, with Bader's analysis of the density", "program": "our DFT code", "known_error": "In our tests on over 100 crystals, our DFT code's and VASP's mean charges of an element differed by 0.01 e in the median, and by about 0.3 e at most, in perchlorates, where our DFT code's match a calculation with all the electrons."}, "notes": ["Sites are numbered by element in the order of the structure's list, and are given only where an element's atoms differ by 0.05 e or more.", "A Bader charge is not an oxidation state: in a salt it's usually smaller, and in an alloy it also counts how the atoms share the space.", "Our own script averages the atoms' charges, and gives any maximum of the density on a bond between two like atoms of a non-metal or metalloid to those atoms.", "Electrons between the atoms, as in an electride, count as an atom's unless the density has a maximum there.", "The values leave out spin–orbit coupling."], "caution": "The crystal's structure or ground state is in some doubt; see the notes after the results.", "structure": {"origin_choice": 2, "cell": {"a": 4.671, "c": 10.134}, "sites": [["La", "2c", 0.25, 0.25, 0.2373], ["Au", "2a", 0.75, 0.25, 0], ["Bi", "2b", 0.75, 0.25, 0.5], ["Bi", "2c", 0.25, 0.25, 0.82]], "relaxed_in": "r²SCAN+rVV10", "starting_structure": "a calculated one from the Materials Project"}, "values": {"mean_charges_e": {"La": 1.5, "Au": -0.71, "Bi": -0.39}, "charges_of_unlike_sites_e": {"Bi1": -0.54, "Bi2": -0.25}, "mean_basin_volumes_Å3": {"La": 22.8, "Au": 23.8, "Bi": 32.0}}, "ground_state": {"method": "r²SCAN+rVV10", "program": "our DFT code", "energy_above_hull_meV_per_atom": 54, "magnetic_order": "none"}, "notes_on_the_results": {"notes": ["The remaining notes are on the crystal's structure and ground state.", "Learned potentials relaxed some other structures of this formula and put them higher, and DFT didn't calculate them, so one may still be lower."]}, "run_times": {"this_property": ["Our DFT code, r²SCAN+rVV10 single point with Bader charges (8 atoms, 384 k-points): 17 s on 4 vCPUs (AMD EPYC)."]}}